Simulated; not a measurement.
{"material": "amorphous Si₉₁Al₉ oxynitride with 73% N", "nominal_atomic_percent": {"Al": 3.7, "N": 42.99, "O": 15.9, "Si": 37.41}, "how_its_cells_were_made": "The learned potential PET-MAD-S 1.6 cooled 6 melts of about 101 atoms (starting temperature 3700 to 4200 K) at 81 to 92 K/ps, with its pressure corrected to DFT's, to 45% of their starting temperature, and then to 300 K in a few ps. VASP, in r²SCAN+rVV10 without spin, then relaxed each glass's atoms and volume at 0 K. Springs kept the hot anions from pairing. So fast a quench leaves more disorder than a real glass has, and the composition may really crystallise or unmix.", "cell": "Number 2 of 6. One cell's values scatter about the glass's.", "atoms_in_the_cell": {"Al": 3, "N": 43, "O": 16, "Si": 38}, "structure": {"method": "A learned potential's quench, last relaxed in r²SCAN+rVV10 by our DFT code.", "cubic_cell_side_angstrom": 10.371, "positions_angstrom": {"Al": [[1.8, 2.44, 5.28], [8.69, 2.73, 9.06], [10.32, 4.37, 2.26]], "N": [[3.11, 9.29, 5.22], [9.99, 10.1, 1.32], [2.81, 7.28, 1.44], [1.18, 6.08, 9.72], [8.22, 7.85, 0.89], [3.42, 7.09, 8.86], [3.67, 6.85, 5.98], [9.83, 8.85, 4.26], [2.94, 2.95, 9.28], [4.77, 2.85, 4.23], [2.2, 1.35, 3.76], [5.55, 3.63, 10.18], [5.36, 7.85, 3.61], [5.81, 8.38, 6.46], [6.31, 10.16, 8.23], [0.8, 0.95, 8.72], [1.71, 9.52, 2.65], [4.5, 4.54, 7.65], [7.8, 10.08, 10.1], [2.86, 1.82, 6.67], [6.22, 2.46, 2.3], [6.71, 4.94, 3.96], [1.56, 8.96, 10.04], [7.3, 9.99, 2.57], [8.7, 1.27, 7.91], [9.63, 5.76, 8.27], [9.27, 5.15, 0.95], [1.74, 1.31, 0.61], [9.49, 0.99, 3.71], [0.04, 3.42, 9.51], [6.53, 6.22, 1.58], [1.35, 7.82, 7.24], [0.06, 2.39, 5.96], [3.47, 2.88, 1.93], [7.54, 3.97, 8.21], [7.57, 2.26, 4.61], [5.56, 8.85, 0.75], [8.41, 8.73, 7.43], [8.97, 6.38, 3.37], [4.49, 0.11, 2.94], [7.59, 10.11, 5.4], [4.04, 5.51, 3.23], [1.56, 7.02, 4.21]], "O": [[5.28, 2.3, 7.91], [6.54, 7.33, 9.14], [3.55, 5.1, 0.42], [1.99, 5.29, 7.27], [0.25, 7.58, 1.94], [7.96, 2.38, 0.21], [4.99, 0.49, 5.94], [9.36, 3.89, 3.76], [8.89, 4.97, 5.85], [1.47, 5.18, 2.36], [5.51, 1.09, 0.27], [0.56, 2.8, 2.25], [2.3, 3.95, 4.57], [3.26, 9.73, 7.88], [7.18, 6.29, 6.93], [10.36, 10.16, 6.38]], "Si": [[2.91, 10.18, 3.64], [5.68, 9.27, 2.47], [9.33, 2.42, 4.65], [7.81, 0.61, 3.92], [4.7, 1.83, 2.78], [6.58, 7.51, 0.39], [10.35, 7.4, 3.55], [8.4, 9.52, 1.18], [0.06, 10.1, 3.06], [10.24, 1.18, 7.23], [6.08, 10.12, 9.95], [2.51, 6.28, 2.85], [8.36, 6.37, 1.69], [5.88, 3.76, 8.46], [2.18, 7.7, 5.67], [9.06, 9.33, 5.84], [1.9, 2.01, 2.14], [0.88, 6.27, 8.0], [1.55, 8.4, 1.34], [10.15, 5.08, 9.85], [6.24, 10.04, 6.51], [2.75, 6.38, 10.32], [6.95, 7.73, 7.59], [3.49, 0.23, 6.52], [5.66, 6.14, 3.05], [8.3, 5.21, 7.37], [3.53, 5.93, 7.46], [4.73, 7.97, 5.27], [1.37, 2.35, 9.58], [6.45, 2.44, 0.63], [0.77, 0.1, 10.3], [3.6, 3.93, 3.65], [3.74, 2.87, 7.74], [2.4, 8.5, 8.54], [8.37, 5.14, 4.35], [8.05, 10.18, 8.43], [6.4, 3.23, 3.86], [3.89, 3.56, 0.22]]}}, "density": {"method": "The volume that VASP's r²SCAN+rVV10 gave after the learned potential's quench.", "known_error": "It was 4% from the measured density (root mean square) in 45 oxide glasses and dense films.", "g_per_cm3": 2.99}, "thermal_conductivity": {"method": "Calculated by the harmonic theory of Allen and Feldman, in r²SCAN+rVV10 without spin, by our plane-wave PAW DFT code. That relaxed the cell's atoms again at its volume, to 0.003 eV/Å, and found its force constants by perturbation theory, at 500 eV and Γ. They were interpolated to 4×4×4 wavevectors, with the long-ranged forces of the Born charges. A mode's diffusivity sums its couplings to the others by the heat flux, and we gave that sum's delta function a Gaussian's standard deviation of 1.8 meV, which is four spacings of the lower half of the modes. The modes have Bose–Einstein statistics, and the structure is frozen at every temperature. Anharmonicity, the long free paths of sound waves, any electrons' heat and a film's interfaces are left out.", "known_error": "It usually reads low, and it failed its check on films. For about 55 bulk oxide glasses at room temperature, it gave a median 0.8 of the measured value, and 0.65 to 1.1 for eight in ten. About a quarter of those were measured as diffusivities, which we multiplied by our own heat capacities. For 19 oxide and nitride films the median was 0.8 too, but that range was 0.5 to 1.6, and it predicted the changes between one laboratory's films no better than assuming none. In–Zn and In–Ga–Zn oxides read 0.45 to 0.75, and no oxide of Hf or Zr could be checked. Other temperatures are nearly unchecked, and the cold values can be much lower still, as Si₃N₄'s was at 100 K.", "cautions": ["Some of these results are doubtful; see the notes after them."], "at_300_k_w_per_m_k": 1.3, "along_x_y_and_z_at_300_k_w_per_m_k": [1.27, 1.31, 1.34], "by_temperature_w_per_m_k": {"100 K": 0.479, "150 K": 0.769, "200 K": 0.997, "250 K": 1.17, "300 K": 1.3, "400 K": 1.49, "500 K": 1.6, "600 K": 1.67}, "notes_on_the_results": {"cautions": ["In this cell, halving or doubling the Gaussian changes the value at 100 K by 18%."]}}, "dielectric_response": {"method": "Perturbation theory in r²SCAN+rVV10 by our DFT code, on a shifted 2×2×2 mesh, with the ions' part from the harmonic modes at Γ. One soft mode can dominate that part in a cell.", "known_error": "These weren't themselves checked against measurements. In 356 oxide cells both constants were a median 2% above those of a method in VASP, whose static constant erred by about 25% against measured oxides. That one was 1.6 to 1.8 times too high for five of nine films with much La or Zr, and only 0.4 to 0.6 of the four highest measured constants, those of Nb₂O₅, SrTa₂O₆, LaLuO₃ and a bismuth borate.", "electronic_dielectric_constant": 3.7, "static_dielectric_constant": 7.65, "mean_born_charges_e": {"Al": 2.83, "N": -2.33, "O": -1.93, "Si": 3.23}}, "run_times": ["r²SCAN+rVV10 relaxation, perturbation theory with a field and Allen–Feldman sums in our DFT code (100 atoms): 326 s on 16 vCPUs (AMD EPYC)."]}